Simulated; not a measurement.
{"material": "amorphous SiO₂/largely crystalline HfO₂ with an oxide layer of 50% Dy and 50% Mg", "family": "dipole layers between amorphous silica and largely crystalline hafnia", "design": {"dopant": "Mg", "codopant": "Dy", "share": 50}, "added_cations_1e14_per_cm2": {"Dy": 3.63, "Mg": 3.63}, "method": "Learned potentials made this structure. NEP89 quenched the two films, and PET-MAD relaxed them, and then, with every mass set to 25 u, melted the middle of the stack at 5000 K, held it at 3200 K for 4.5 ps, cooled it to 1400 K in 9 ps and then to 100 K, and relaxed it. r²SCAN in our DFT code at 500 eV (PAW, Γ point, dipole correction) then relaxed it for up to 12 steps, towards 0.12 eV/Å. Atoms tagged 0 stayed where the potentials put them, and those tagged 2 moved as one body. The undoped stacks' and crystalline oxides' values were calculated beforehand in our DFT code, with the same PAW files. A threshold shift is the vacuum step of a blank, which is the same stack with a layer of HfO₂, less this stack's. The learned potential is poor for open 4f shells, so it melted Y in place of Dy, and only the DFT relaxation tells the two apart. There Dy is trivalent, with its 4f electrons held in the core, so their levels are left out of the gap.", "check_against_measurements": "This method missed its check: for six elements, differences between mean shifts were 0.32 V off, where 0.25 was allowed and predicting no change gives 0.44. That supports a large change's direction, and not its size. The other quantities are unchecked. Measured with Dy alone, in other stacks: about −0.25 V from a 1 nm cap, of which an unknown share reached the interface (Van Elshocht et al., Journal of Vacuum Science and Technology B 27, 209, 2009).", "limits": "There is no silicon channel, gate metal or fixed charge, and the layer was put at the interface by hand. The potentials have no explicit long-range electrostatics. PET-MAD's energies favour large dipoles more than r²SCAN's do, so it probably exaggerates differences between layers. The slab's free faces can set its gap. The melt's height is fixed by an assumed volume for each oxide, which the added thickness mostly repeats.", "note": "This is one small glass. Its step scatters from glass to glass by 0.6 to 1.2 V, depending on the layer, so only the mean of many is a prediction. A state's shares are as our DFT code divides it among the atoms, and another division would give other shares.", "caution": "Some of these results are doubtful; see the notes after them.", "zero_of_the_shifts": "The blank only adds HfO₂ to HfO₂, which should shift nothing, yet its vacuum step lies 0.26 ± 0.05 V from that of the stack with no layer, for an unknown cause. So the zero of these shifts is unsure by about that much, and those from the blank were mostly more negative than the measured ones.", "threshold_shift_of_all_cells_V": {"mean": -0.388, "standard_error": 0.078, "cells": 128, "mean_from_the_stack_with_no_layer": -0.124}, "r2SCAN": {"vacuum_step_hafnia_less_silica_eV": 0.438, "slab_gap_eV": 4.553, "highest_filled_state_shares": {"Si": 0.0, "O": 0.93, "Hf": 0.06, "Dy": 0.0, "Mg": 0.0}, "lowest_empty_state_shares": {"Si": 0.04, "O": 0.56, "Hf": 0.33, "Dy": 0.04, "Mg": 0.03}, "threshold_shift_V": -0.834, "largest_force_left_eV_per_angstrom": 0.117, "dopants": {"Dy": {"effective_coordination_number": 5.64, "oxygen_bond_angstrom": 2.287, "share_of_its_oxygens_on_Si": 0.35, "share_of_its_oxygens_on_Hf": 0.65}, "Mg": {"effective_coordination_number": 3.97, "oxygen_bond_angstrom": 2.011, "share_of_its_oxygens_on_Si": 0.46, "share_of_its_oxygens_on_Hf": 0.62}}, "Si_O_Si_bridges": 43, "oxygens_on_one_Si": 10, "O_O_bonds": 0}, "structure_from_the_learned_potentials": {"cell_angstrom": [10.5, 10.5, 30.0], "elements": "Si O O Si Si Si Si O O Si Si O Si O O O O O O Si O O Si O O O O Si O Si O Si O O O O O O Si O O O Si O Si O Si Si O Si O Si Si O O Si O O O O O O O Si O Si O O O O O O O O O O Hf O O O O O O Hf Hf O Hf Hf Hf Hf O Hf O O Hf Hf Hf O O O O O O Hf Hf O O O O O O O Hf O O Hf O O O O O Hf O Hf O O O O O O O Hf O Hf O Hf Hf O O O Hf O Hf Hf O Dy O Mg O O Mg Dy O O O O Mg O Dy O Dy Mg", "tags": "111001111100101010001101100110101000101010111000011100101001101101110101111211211211111112111211211121221121112122111221211122121221121121112211111111111111111111", "positions_angstrom": [[1.117, 1.236, 14.039], [4.671, 4.556, 10.857], [2.507, 9.47, 11.656], [3.596, 3.694, 6.806], [5.059, 10.08, 8.626], [5.999, 3.889, 14.841], [1.98, 6.086, 12.833], [8.362, 10.43, 12.153], [8.724, 3.751, 13.337], [1.26, 9.053, 12.575], [6.963, 6.134, 8.394], [6.933, 4.547, 8.684], [9.25, 9.59, 11.064], [4.485, 0.013, 5.416], [7.312, 4.606, 15.468], [4.47, 0.942, 7.93], [1.576, 1.919, 12.62], [0.477, 1.61, 8.073], [4.698, 9.013, 7.478], [1.615, 8.083, 7.265], [3.653, 6.023, 12.775], [10.33, 5.895, 9.499], [4.222, 6.594, 6.759], [10.218, 3.911, 11.265], [7.68, 3.422, 11.029], [10.227, 4.294, 7.415], [6.672, 10.283, 8.793], [4.073, 9.894, 11.691], [3.593, 3.391, 12.977], [5.058, 1.201, 6.413], [8.54, 5.871, 11.598], [3.952, 9.093, 6.014], [9.879, 10.5, 9.883], [4.401, 7.62, 5.478], [2.312, 8.982, 6.056], [0.42, 6.954, 7.193], [1.685, 7.63, 13.266], [8.428, 6.353, 7.691], [4.346, 3.305, 9.832], [5.656, 6.439, 7.501], [10.473, 8.731, 11.696], [4.059, 3.789, 8.354], [3.075, 2.12, 12.095], [3.16, 2.459, 10.523], [7.115, 3.193, 9.535], [4.502, 2.638, 5.962], [7.608, 0.792, 7.894], [0.862, 3.185, 7.89], [8.03, 2.126, 8.765], [7.546, 7.102, 11.204], [10.276, 1.944, 14.595], [0.675, 4.805, 10.343], [9.959, 5.845, 7.932], [2.048, 3.235, 6.79], [8.3, 8.395, 10.582], [10.395, 0.1, 8.327], [6.68, 6.745, 9.87], [1.39, 3.783, 9.317], [3.802, 5.15, 6.158], [4.508, 9.808, 10.117], [4.102, 0.908, 12.298], [8.996, 0.065, 7.465], [1.32, 5.27, 14.037], [4.474, 4.637, 12.45], [0.916, 9.347, 8.066], [8.76, 4.302, 11.843], [5.705, 2.447, 9.804], [4.953, 9.084, 12.738], [6.688, 1.162, 6.578], [1.654, 5.637, 11.321], [2.917, 7.122, 7.674], [9.664, 6.346, 15.96], [4.123, 0.28, 20.545], [9.74, 2.279, 19.43], [1.147, 8.114, 20.028], [6.863, 0.276, 24.584], [5.077, 8.003, 16.754], [4.577, 9.729, 15.697], [8.793, 6.052, 22.944], [4.298, 2.862, 20.117], [9.09, 4.169, 17.503], [10.057, 4.012, 22.203], [5.696, 5.984, 17.535], [9.974, 7.652, 18.939], [7.834, 2.802, 18.58], [7.488, 10.319, 14.829], [3.017, 1.507, 19.076], [4.928, 4.122, 18.05], [0.331, 2.358, 21.222], [5.39, 5.852, 23.454], [9.26, 7.561, 20.885], [5.726, 2.197, 21.536], [4.254, 0.404, 17.985], [3.703, 9.444, 23.412], [5.874, 10.006, 19.601], [10.429, 5.941, 21.678], [7.729, 7.63, 22.238], [3.876, 5.463, 19.554], [7.986, 6.906, 18.572], [6.225, 2.753, 17.362], [6.775, 4.854, 24.428], [8.459, 1.179, 17.353], [0.495, 7.553, 22.708], [5.623, 9.895, 23.394], [6.228, 6.546, 19.625], [6.755, 8.428, 20.554], [7.537, 2.719, 22.494], [6.354, 6.117, 21.625], [1.499, 0.718, 17.76], [3.629, 7.77, 21.099], [2.115, 2.515, 22.329], [10.077, 5.581, 19.716], [2.867, 0.587, 22.157], [6.188, 7.923, 23.564], [1.18, 4.118, 16.454], [7.838, 6.077, 16.7], [4.936, 8.007, 18.9], [6.508, 0.308, 21.777], [4.749, 4.139, 22.431], [9.6, 9.78, 19.813], [3.636, 6.584, 23.956], [3.105, 4.184, 21.272], [2.35, 1.358, 15.111], [2.904, 7.33, 19.303], [8.671, 9.31, 22.855], [10.015, 0.844, 22.299], [1.255, 6.376, 18.053], [9.027, 2.439, 24.534], [2.995, 8.295, 17.488], [1.963, 5.678, 21.922], [4.583, 1.33, 22.98], [10.051, 0.406, 18.285], [6.682, 1.47, 19.698], [8.305, 0.968, 23.415], [1.435, 9.028, 15.604], [10.334, 9.299, 21.656], [8.429, 4.095, 23.629], [1.562, 0.863, 20.423], [1.578, 3.543, 19.864], [6.585, 9.632, 17.698], [2.586, 7.711, 22.712], [1.581, 9.642, 22.46], [0.501, 4.437, 18.334], [2.716, 10.14, 16.442], [4.016, 7.053, 15.347], [1.742, 7.0, 15.876], [0.768, 10.234, 13.55], [2.814, 3.224, 15.829], [6.629, 4.372, 19.355], [6.368, 2.331, 14.531], [4.997, 7.285, 13.621], [9.98, 4.311, 15.118], [6.795, 7.444, 12.579], [9.747, 9.034, 17.413], [3.278, 3.012, 17.724], [5.768, 4.731, 13.398], [8.099, 9.229, 16.381], [6.943, 7.659, 15.839], [6.023, 0.817, 16.323], [4.641, 4.036, 15.741], [8.287, 1.53, 13.685], [6.916, 9.321, 13.179]]}, "structure_after_r2SCAN": {"cell_angstrom": [10.5, 10.5, 30.0], "elements": "Si O O Si Si Si Si O O Si Si O Si O O O O O O Si O O Si O O O O Si O Si O Si O O O O O O Si O O O Si O Si O Si Si O Si O Si Si O O Si O O O O O O O Si O Si O O O O O O O O O O Hf O O O O O O Hf Hf O Hf Hf Hf Hf O Hf O O Hf Hf Hf O O O O O O Hf Hf O O O O O O O Hf O O Hf O O O O O Hf O Hf O O O O O O O Hf O Hf O Hf Hf O O O Hf O Hf Hf O Dy O Mg O O Mg Dy O O O O Mg O Dy O Dy Mg", "tags": "111001111100101010001101100110101000101010111000011100101001101101110101111211211211111112111211211121221121112122111221211122121221121121112211111111111111111111", "positions_angstrom": [[1.316, 1.267, 14.101], [4.766, 4.594, 10.845], [2.57, 9.549, 11.729], [3.596, 3.694, 6.806], [5.059, 10.08, 8.626], [6.311, 3.979, 14.801], [2.106, 6.106, 12.793], [8.42, 10.45, 12.119], [8.905, 3.794, 13.344], [1.333, 9.096, 12.645], [6.963, 6.134, 8.394], [6.933, 4.547, 8.684], [9.325, 9.603, 11.064], [4.485, 0.013, 5.416], [7.604, 4.745, 15.41], [4.47, 0.942, 7.93], [1.729, 1.935, 12.662], [0.477, 1.61, 8.073], [4.698, 9.013, 7.478], [1.615, 8.083, 7.265], [3.779, 6.047, 12.754], [10.37, 5.917, 9.488], [4.222, 6.594, 6.759], [10.273, 3.94, 11.243], [7.741, 3.438, 11.037], [10.227, 4.294, 7.415], [6.672, 10.283, 8.793], [4.147, 9.916, 11.695], [3.79, 3.405, 12.995], [5.058, 1.201, 6.413], [8.591, 5.884, 11.567], [3.952, 9.093, 6.014], [9.939, 10.526, 9.888], [4.401, 7.62, 5.478], [2.312, 8.982, 6.056], [0.42, 6.954, 7.193], [1.777, 7.637, 13.242], [8.428, 6.353, 7.691], [4.39, 3.346, 9.839], [5.656, 6.439, 7.501], [10.547, 8.794, 11.752], [4.059, 3.789, 8.354], [3.214, 2.155, 12.119], [3.201, 2.532, 10.553], [7.144, 3.204, 9.557], [4.502, 2.638, 5.962], [7.608, 0.792, 7.894], [0.862, 3.185, 7.89], [8.03, 2.126, 8.765], [7.639, 7.142, 11.172], [10.502, 2.013, 14.669], [0.725, 4.836, 10.335], [9.959, 5.845, 7.932], [2.048, 3.235, 6.79], [8.439, 8.385, 10.512], [10.395, 0.1, 8.327], [6.726, 6.779, 9.863], [1.39, 3.783, 9.317], [3.802, 5.15, 6.158], [4.501, 9.788, 10.102], [4.257, 0.946, 12.254], [8.996, 0.065, 7.465], [1.516, 5.262, 14.0], [4.631, 4.669, 12.451], [0.916, 9.347, 8.066], [8.827, 4.326, 11.85], [5.731, 2.459, 9.812], [5.051, 9.101, 12.711], [6.688, 1.162, 6.578], [1.745, 5.657, 11.284], [2.917, 7.122, 7.674], [10.037, 6.427, 15.94], [4.568, 0.335, 20.505], [10.187, 2.389, 19.378], [1.575, 8.165, 19.998], [7.322, 0.348, 24.557], [5.461, 8.074, 16.732], [4.957, 9.788, 15.651], [9.251, 6.124, 22.917], [4.717, 2.913, 20.105], [9.451, 4.259, 17.455], [10.516, 4.084, 22.176], [6.091, 6.069, 17.508], [10.379, 7.733, 18.917], [8.229, 2.881, 18.546], [7.77, 10.397, 14.828], [3.431, 1.578, 19.044], [5.323, 4.208, 18.028], [0.776, 2.438, 21.205], [5.849, 5.924, 23.427], [9.709, 7.639, 20.862], [6.18, 2.283, 21.514], [4.644, 0.51, 17.906], [4.162, 9.516, 23.385], [6.308, 10.071, 19.605], [10.886, 6.017, 21.655], [8.188, 7.702, 22.211], [4.327, 5.537, 19.534], [8.393, 6.986, 18.542], [6.629, 2.856, 17.335], [7.234, 4.926, 24.401], [8.843, 1.254, 17.325], [0.954, 7.625, 22.681], [6.082, 9.967, 23.367], [6.632, 6.625, 19.614], [7.193, 8.491, 20.522], [7.995, 2.791, 22.468], [6.811, 6.185, 21.593], [1.895, 0.764, 17.745], [4.082, 7.82, 21.065], [2.573, 2.587, 22.302], [10.503, 5.66, 19.685], [3.326, 0.659, 22.13], [6.647, 7.995, 23.537], [1.513, 4.164, 16.426], [8.211, 6.171, 16.67], [5.344, 8.102, 18.866], [6.967, 0.38, 21.75], [5.207, 4.211, 22.404], [10.055, 9.86, 19.784], [4.095, 6.656, 23.929], [3.549, 4.237, 21.272], [2.608, 1.389, 15.095], [3.32, 7.382, 19.281], [9.13, 9.382, 22.828], [10.474, 0.916, 22.272], [1.692, 6.398, 18.03], [9.486, 2.511, 24.506], [3.37, 8.368, 17.468], [2.422, 5.75, 21.895], [5.042, 1.402, 22.954], [10.441, 0.484, 18.246], [7.098, 1.551, 19.666], [8.764, 1.04, 23.388], [1.883, 9.06, 15.489], [10.794, 9.378, 21.64], [8.888, 4.167, 23.602], [2.019, 0.949, 20.42], [2.009, 3.625, 19.852], [6.977, 9.725, 17.678], [3.045, 7.783, 22.685], [2.04, 9.714, 22.433], [0.878, 4.466, 18.324], [3.092, 10.176, 16.41], [4.356, 7.092, 15.354], [2.074, 7.02, 15.873], [0.83, 10.287, 13.619], [3.143, 3.262, 15.84], [7.038, 4.447, 19.333], [6.686, 2.42, 14.503], [5.152, 7.308, 13.57], [10.258, 4.346, 15.125], [6.94, 7.53, 12.56], [10.156, 9.118, 17.378], [3.649, 3.115, 17.724], [5.958, 4.797, 13.354], [8.481, 9.337, 16.366], [7.329, 7.765, 15.818], [6.374, 0.906, 16.339], [4.974, 4.094, 15.731], [8.563, 1.555, 13.66], [7.029, 9.388, 13.242]]}, "notes_on_the_results": {"known_limit": "Where our DFT code holds a lanthanide's 4f shell in the core, it uses pslibrary's PAW files with an added f projector. That projector was set by agreement with VASP, so a repeat in VASP isn't wholly independent. "}, "run_times": ["melt and quench of 2 cells with the learned potential PET-MAD, 64 runs (162 atoms): 2,444 to 7,464 s each on 4 vCPUs (AMD EPYC, Intel Xeon).", "r²SCAN relaxation in our DFT code, 128 runs (162 atoms): 111 to 1,557 s each on 16 vCPUs (AMD EPYC, Intel Xeon).", "HSE06 single point in our DFT code, 4 runs (162 atoms): 434 to 1,188 s each on 16 vCPUs (AMD EPYC, Intel Xeon)."]}